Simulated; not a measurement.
{"formula": "In2CrF5", "space_group": "C2/m", "property": "altermagnetism and spin splitting", "method": {"name": "r²SCAN+U+rVV10 (U = 1 eV on Cr)", "program": "dft", "known_error": "Its classing of a given order agreed with a second analysis for all 137 antiferromagnets in our tests, so it is as sure as the calculated order and structure."}, "notes": ["These values belong to the calculated collinear order, which may well not be the real one, and another order would have others.", "The remaining notes are on the crystal's structure and ground state.", "In our tests on five chlorides and bromides, the gap in r²SCAN with a U was up to 1.5 eV too narrow. We have tested no fluoride, whose gap may be several eV too narrow.", "r²SCAN+U+rVV10 can choose the wrong magnetic order, or give one to a crystal that really has none."], "values": {"is_altermagnet": false, "largest_spin_moment_within_a_sphere_μB": 2.4}, "structure": {"cell": {"a": 10.682, "b": 6.545, "c": 3.861, "beta": 100.71}, "sites": [["In", "4i", 0.3352, 0, 0.3159], ["Cr", "2a", 0, 0, 0], ["F", "2c", 0, 0, 0.5], ["F", "8j", 0.1317, 0.2001, 0.071]], "relaxed_in": "r²SCAN+U+rVV10 (U = 1 eV on Cr)", "starting_structure": "a calculated one from the Alexandria database"}, "ground_state": {"method": "r²SCAN+U+rVV10", "program": "dft", "energy_above_hull_meV_per_atom": 48, "magnetic_order": "antiferromagnetic"}, "notes_on_the_results": {"notes": ["In the calculated order, spins are opposed in all of the Cr–Cr pairs at 3.86 Å. The real crystal's pattern can be another.", "It isn't an altermagnet, since a translation takes one spin's atoms to the other's, which makes the two spins' bands the same at every k-point. None of the orders that were searched is one.", "The remaining notes are on the crystal's structure and ground state.", "Another structure of this formula, one built by analogy with a form of In₂VF₅, in space group P-1, lies 34 meV per atom below the crystal."]}}